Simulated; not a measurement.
{"material": "amorphous SiO₂/largely crystalline HfO₂ with an oxide layer of 50% Mg and 50% Zr", "family": "dipole layers between amorphous silica and largely crystalline hafnia", "design": {"dopant": "Zr", "codopant": "Mg", "share": 50}, "added_cations_1e14_per_cm2": {"Mg": 3.63, "Zr": 3.63}, "method": "Learned potentials made this structure. NEP89 quenched the two films, and PET-MAD relaxed them, and then, with every mass set to 25 u, melted the middle of the stack at 5000 K, held it at 3200 K for 4.5 ps, cooled it to 1400 K in 9 ps and then to 100 K, and relaxed it. r²SCAN at 500 eV (PAW, Γ point, dipole correction) then relaxed it for up to 12 steps, towards 0.12 eV/Å. Atoms tagged 0 stayed where the potentials put them, and those tagged 2 moved as one body. The undoped stacks' and crystalline oxides' values were calculated beforehand in the DFT code, with the same PAW files. A threshold shift is the vacuum step of a blank, which is the same stack with a layer of HfO₂, less this stack's.", "check_against_measurements": "This method missed its check: for six elements, differences between mean shifts were 0.32 V off, where 0.25 was allowed and predicting no change gives 0.44. That supports a large change's direction, and not its size. The other quantities are unchecked. No measured shift was compared for Zr.", "limits": "There is no silicon channel, gate metal or fixed charge, and the layer was put at the interface by hand. The potentials have no explicit long-range electrostatics. PET-MAD's energies favour large dipoles more than r²SCAN's do, so it probably exaggerates differences between layers. The slab's free faces can set its gap. The melt's height is fixed by an assumed volume for each oxide, which the added thickness mostly repeats.", "note": "This is one small glass. Its step scatters from glass to glass by 0.6 to 1.2 V, depending on the layer, so only the mean of many is a prediction. A state's shares are as the DFT code divides it among the atoms, and another division would give other shares.", "zero_of_the_shifts": "The blank only adds HfO₂ to HfO₂, which should shift nothing, yet its vacuum step lies 0.26 ± 0.05 V from that of the stack with no layer, for an unknown cause. So the zero of these shifts is unsure by about that much, and those from the blank were mostly more negative than the measured ones. This layer's mean shift is negative from the blank and positive from the stack with no layer, so the calculation doesn't show which way it moves a threshold.", "threshold_shift_of_all_cells_V": {"mean": -0.186, "standard_error": 0.068, "cells": 127, "mean_from_the_stack_with_no_layer": 0.075}, "r2SCAN": {"vacuum_step_hafnia_less_silica_eV": -1.194, "slab_gap_eV": 4.025, "highest_filled_state_shares": {"Si": 0.0, "O": 0.96, "Hf": 0.04, "Mg": 0.0, "Zr": 0.0}, "lowest_empty_state_shares": {"Si": 0.01, "O": 0.36, "Hf": 0.39, "Mg": 0.01, "Zr": 0.22}, "threshold_shift_V": -0.279, "largest_force_left_eV_per_angstrom": 0.117, "dopants": {"Mg": {"effective_coordination_number": 4.31, "oxygen_bond_angstrom": 2.035, "share_of_its_oxygens_on_Si": 0.47, "share_of_its_oxygens_on_Hf": 0.59}, "Zr": {"effective_coordination_number": 4.97, "oxygen_bond_angstrom": 2.071, "share_of_its_oxygens_on_Si": 0.2, "share_of_its_oxygens_on_Hf": 0.75}}, "Si_O_Si_bridges": 40, "oxygens_on_one_Si": 16, "O_O_bonds": 0}, "structure_from_the_learned_potentials": {"cell_angstrom": [10.5, 10.5, 28.0], "elements": "Si Si O O O O O Si O O Si O O O Si O O O Si O O Si Si O O O O Si O O O O Si O Si O Si O Si O O O O O Si O Si Si Si O O Si Si O O O O O O Si O O O O O Si O Si Si O Si O O O O Hf O Hf Hf Hf O O O O O O Hf Hf Hf O O O Hf Hf Hf O O O O O Hf O O O O Hf Hf O O Hf O Hf O O O Hf Hf O O O Hf Hf O O Hf O Hf Hf O Hf O Hf O O O O O O O O O O O O O O Mg O Zr O Mg O O O O O Mg O Zr Zr Mg Zr O O", "tags": "00011101010000001100100100011011000111101101111110000000010110110001011022212212211211211212211211212222111122221212121212111122212211111111222211111111111111111111", "positions_angstrom": [[7.484, 8.54, 5.99], [7.099, 0.85, 5.978], [1.597, 6.34, 5.648], [5.5, 10.417, 11.696], [7.209, 7.489, 10.514], [9.026, 9.903, 11.819], [4.735, 9.194, 8.656], [1.994, 9.063, 11.463], [6.748, 2.186, 5.112], [9.924, 1.859, 11.039], [2.865, 2.581, 6.115], [6.34, 3.605, 7.223], [8.898, 7.745, 6.037], [1.711, 3.65, 5.678], [1.023, 4.974, 6.289], [5.766, 0.5, 6.878], [3.162, 9.039, 12.61], [4.896, 6.293, 10.974], [5.43, 6.338, 5.754], [4.28, 2.982, 5.475], [6.476, 2.296, 11.398], [6.027, 9.98, 8.129], [9.657, 0.68, 7.809], [10.119, 4.399, 9.71], [5.428, 6.012, 7.369], [2.886, 7.628, 7.604], [1.308, 4.886, 7.891], [3.921, 5.072, 11.357], [1.25, 6.332, 10.131], [9.919, 5.189, 6.097], [6.566, 0.344, 9.425], [8.672, 9.557, 15.481], [6.574, 5.019, 8.005], [10.076, 2.051, 8.603], [5.82, 3.424, 5.682], [1.691, 2.607, 9.977], [5.671, 1.111, 10.615], [4.571, 4.199, 12.539], [1.081, 6.29, 11.727], [6.456, 7.503, 5.324], [4.286, 1.684, 9.916], [0.934, 7.912, 12.092], [7.07, 8.876, 7.538], [10.491, 5.399, 12.387], [6.523, 6.098, 10.766], [6.556, 4.933, 9.587], [6.423, 1.1, 15.339], [2.926, 4.519, 16.369], [9.992, 0.22, 10.785], [3.097, 2.569, 7.714], [2.08, 8.963, 5.518], [1.762, 10.338, 6.349], [2.645, 7.499, 6.0], [8.332, 1.097, 6.998], [2.472, 10.2, 7.792], [7.482, 9.965, 5.178], [10.321, 6.966, 8.048], [2.607, 8.702, 10.023], [4.007, 6.961, 5.31], [0.408, 5.664, 8.966], [2.874, 1.693, 12.905], [2.395, 1.121, 5.594], [9.626, 10.262, 9.214], [3.585, 4.229, 10.009], [0.201, 0.15, 6.678], [9.241, 6.435, 6.927], [7.943, 5.784, 7.618], [0.09, 2.827, 9.877], [3.154, 8.936, 8.526], [1.024, 10.329, 11.231], [3.18, 2.762, 9.361], [5.884, 4.93, 5.026], [5.45, 4.156, 20.958], [5.452, 7.656, 20.951], [7.977, 0.662, 21.152], [0.765, 6.482, 15.706], [7.974, 7.66, 21.149], [4.193, 0.656, 22.535], [5.348, 0.763, 18.827], [9.443, 4.158, 22.547], [2.723, 7.653, 21.142], [1.757, 8.083, 14.834], [9.492, 5.682, 18.96], [0.202, 0.669, 20.954], [9.451, 5.508, 16.33], [1.472, 5.922, 19.379], [4.194, 4.154, 22.54], [8.768, 3.646, 15.921], [0.258, 7.48, 18.942], [5.483, 2.408, 22.915], [10.413, 2.59, 15.105], [0.199, 4.156, 20.964], [9.443, 7.659, 22.536], [6.302, 8.276, 14.778], [5.628, 4.008, 18.632], [3.044, 2.402, 22.97], [1.018, 9.433, 19.289], [9.766, 2.867, 17.724], [0.235, 9.411, 22.898], [6.609, 5.765, 19.237], [1.611, 9.407, 21.431], [0.201, 7.655, 20.953], [2.727, 0.659, 21.144], [3.044, 9.404, 22.956], [9.119, 0.26, 17.842], [0.239, 0.729, 18.863], [0.374, 4.206, 18.762], [2.652, 5.619, 15.115], [8.293, 5.914, 22.968], [9.446, 0.66, 22.538], [5.454, 0.666, 20.956], [1.607, 2.406, 21.444], [4.251, 8.332, 15.568], [5.483, 9.407, 22.902], [6.24, 0.519, 16.899], [6.859, 5.908, 21.44], [9.807, 0.782, 15.882], [7.975, 4.159, 21.161], [3.67, 10.388, 17.925], [3.045, 5.909, 22.966], [7.689, 9.392, 17.534], [6.862, 9.411, 21.439], [1.43, 2.379, 19.22], [9.861, 7.091, 14.346], [9.576, 8.936, 13.698], [6.66, 2.352, 19.293], [4.192, 7.653, 22.53], [1.607, 5.903, 21.443], [8.296, 9.41, 22.967], [6.368, 3.527, 12.938], [0.234, 5.911, 22.914], [6.859, 2.41, 21.446], [6.926, 7.665, 16.596], [8.933, 8.002, 18.212], [3.096, 0.236, 15.098], [7.971, 1.665, 15.495], [4.277, 2.449, 18.536], [7.69, 8.268, 13.31], [6.668, 9.643, 19.191], [1.135, 0.607, 16.981], [8.295, 2.409, 22.974], [5.483, 5.908, 22.907], [0.235, 2.406, 22.917], [2.724, 4.155, 21.158], [0.292, 0.056, 14.28], [5.312, 6.956, 13.75], [4.246, 0.239, 13.244], [6.001, 10.266, 14.474], [1.863, 1.69, 14.434], [2.66, 5.902, 12.177], [7.135, 9.131, 11.483], [4.212, 4.793, 17.285], [7.154, 4.263, 17.165], [1.436, 4.814, 17.056], [7.945, 4.184, 14.181], [7.159, 5.271, 12.038], [8.753, 5.713, 13.167], [5.711, 2.283, 14.501], [3.386, 7.302, 13.885], [2.735, 9.33, 16.426], [2.777, 1.763, 17.566], [7.9, 6.129, 17.774], [2.796, 2.95, 15.912], [1.217, 7.758, 17.182]]}, "structure_after_r2SCAN": {"cell_angstrom": [10.5, 10.5, 28.0], "elements": "Si Si O O O O O Si O O Si O O O Si O O O Si O O Si Si O O O O Si O O O O Si O Si O Si O Si O O O O O Si O Si Si Si O O Si Si O O O O O O Si O O O O O Si O Si Si O Si O O O O Hf O Hf Hf Hf O O O O O O Hf Hf Hf O O O Hf Hf Hf O O O O O Hf O O O O Hf Hf O O Hf O Hf O O O Hf Hf O O O Hf Hf O O Hf O Hf Hf O Hf O Hf O O O O O O O O O O O O O O Mg O Zr O Mg O O O O O Mg O Zr Zr Mg Zr O O", "tags": "00011101010000001100100100011011000111101101111110000000010110110001011022212212211211211212211211212222111122221212121212111122212211111111222211111111111111111111", "positions_angstrom": [[7.484, 8.54, 5.99], [7.099, 0.85, 5.978], [1.597, 6.34, 5.648], [5.404, 10.446, 11.635], [7.169, 7.526, 10.424], [8.931, 9.938, 11.752], [4.735, 9.194, 8.656], [1.916, 9.065, 11.419], [6.748, 2.186, 5.112], [9.886, 1.875, 11.031], [2.865, 2.581, 6.115], [6.34, 3.605, 7.223], [8.898, 7.745, 6.037], [1.711, 3.65, 5.678], [1.023, 4.974, 6.289], [5.766, 0.5, 6.878], [3.077, 9.063, 12.56], [4.846, 6.355, 10.89], [5.43, 6.338, 5.754], [4.28, 2.982, 5.475], [6.464, 2.309, 11.36], [6.027, 9.98, 8.129], [9.657, 0.68, 7.809], [10.08, 4.403, 9.692], [5.428, 6.012, 7.369], [2.886, 7.628, 7.604], [1.308, 4.886, 7.891], [3.878, 5.13, 11.275], [1.222, 6.315, 10.113], [9.919, 5.189, 6.097], [6.555, 0.356, 9.416], [8.498, 9.588, 15.38], [6.574, 5.019, 8.005], [10.076, 2.051, 8.603], [5.82, 3.424, 5.682], [1.669, 2.634, 9.975], [5.635, 1.142, 10.58], [4.507, 4.23, 12.442], [1.046, 6.29, 11.702], [6.456, 7.503, 5.324], [4.27, 1.74, 9.892], [0.856, 7.91, 12.02], [7.07, 8.876, 7.538], [10.502, 5.376, 12.414], [6.473, 6.148, 10.712], [6.527, 4.936, 9.581], [6.268, 1.145, 15.235], [2.769, 4.53, 16.213], [9.931, 0.24, 10.752], [3.097, 2.569, 7.714], [2.08, 8.963, 5.518], [1.762, 10.338, 6.349], [2.645, 7.499, 6.0], [8.332, 1.097, 6.998], [2.472, 10.2, 7.792], [7.482, 9.965, 5.178], [10.321, 6.966, 8.048], [2.568, 8.699, 10.001], [4.007, 6.961, 5.31], [0.387, 5.654, 8.95], [2.761, 1.726, 12.771], [2.395, 1.121, 5.594], [9.585, 10.261, 9.192], [3.535, 4.29, 9.93], [0.201, 0.15, 6.678], [9.241, 6.435, 6.927], [7.943, 5.784, 7.618], [0.068, 2.837, 9.876], [3.154, 8.936, 8.526], [0.957, 10.333, 11.186], [3.152, 2.8, 9.344], [5.884, 4.93, 5.026], [5.235, 4.191, 20.811], [5.237, 7.692, 20.804], [7.762, 0.698, 21.005], [0.62, 6.492, 15.558], [7.759, 7.696, 21.002], [3.978, 0.691, 22.388], [5.155, 0.802, 18.691], [9.228, 4.194, 22.4], [2.508, 7.688, 20.995], [1.62, 8.083, 14.71], [9.314, 5.707, 18.827], [-0.012, 0.704, 20.807], [9.308, 5.525, 16.213], [1.287, 5.959, 19.228], [3.98, 4.189, 22.394], [8.624, 3.662, 15.833], [0.069, 7.524, 18.801], [5.268, 2.443, 22.768], [10.256, 2.605, 14.99], [-0.016, 4.192, 20.817], [9.228, 7.695, 22.389], [6.154, 8.326, 14.686], [5.448, 4.042, 18.485], [2.829, 2.437, 22.823], [0.835, 9.471, 19.148], [9.613, 2.854, 17.612], [0.02, 9.446, 22.751], [6.417, 5.794, 19.087], [1.396, 9.442, 21.284], [-0.014, 7.69, 20.806], [2.512, 0.694, 20.998], [2.829, 9.439, 22.809], [8.946, 0.283, 17.715], [0.054, 0.781, 18.726], [0.207, 4.249, 18.625], [2.517, 5.631, 14.974], [8.078, 5.95, 22.822], [9.232, 0.695, 22.392], [5.239, 0.702, 20.809], [1.392, 2.442, 21.297], [4.106, 8.402, 15.45], [5.268, 9.442, 22.756], [6.065, 0.563, 16.784], [6.644, 5.944, 21.293], [9.654, 0.806, 15.759], [7.76, 4.195, 21.014], [3.488, 10.42, 17.793], [2.83, 5.944, 22.82], [7.518, 9.425, 17.434], [6.647, 9.446, 21.292], [1.257, 2.423, 19.087], [9.692, 7.119, 14.233], [9.404, 8.969, 13.613], [6.465, 2.39, 19.149], [3.977, 7.689, 22.383], [1.392, 5.939, 21.296], [8.081, 9.445, 22.82], [6.292, 3.563, 12.868], [0.019, 5.946, 22.768], [6.644, 2.445, 21.299], [6.777, 7.697, 16.478], [8.73, 8.033, 18.13], [2.908, 0.272, 14.988], [7.819, 1.688, 15.386], [4.083, 2.486, 18.399], [7.521, 8.344, 13.204], [6.47, 9.678, 19.065], [0.97, 0.616, 16.862], [8.08, 2.444, 22.827], [5.268, 5.943, 22.76], [0.02, 2.441, 22.77], [2.509, 4.19, 21.011], [0.14, 0.068, 14.172], [5.208, 6.959, 13.691], [4.116, 0.281, 13.153], [5.844, 10.322, 14.363], [1.701, 1.718, 14.268], [2.633, 5.941, 12.113], [7.031, 9.17, 11.39], [4.061, 4.816, 17.115], [6.996, 4.281, 17.034], [1.288, 4.83, 16.914], [7.868, 4.183, 14.074], [7.084, 5.331, 11.996], [8.699, 5.702, 13.083], [5.569, 2.347, 14.416], [3.287, 7.318, 13.814], [2.541, 9.362, 16.313], [2.597, 1.79, 17.418], [7.731, 6.157, 17.644], [2.632, 2.968, 15.758], [1.006, 7.782, 17.035]]}, "run_times": ["melt and quench of 2 cells with the learned potential PET-MAD, 64 runs (164 atoms): 2,145 to 4,724 s each on 4 vCPUs (AMD EPYC, Intel Xeon).", "r²SCAN relaxation, 127 runs (164 atoms): 98 to 1,416 s each on 16 vCPUs (AMD EPYC, Intel Xeon).", "HSE06 single point, 4 runs (164 atoms): 370 to 740 s each on 16 vCPUs (AMD EPYC, Intel Xeon)."]}